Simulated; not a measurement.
{"formula": "SnC2O4", "space_group": "C2/c", "property": "lattice thermal conductivity", "of": {"temperature_K": 600}, "method": {"name": "the phonons' Boltzmann equation by relaxation times, with three-phonon and isotope scattering, and wave-like tunnelling between branches, on forces from r²SCAN+rVV10", "program": "The DFT code and phono3py 4.13, with our own scripts for the force constants", "known_error": "In our tests near 300 K, some in PBEsol, crystals that were too anharmonic for this method or had imaginary modes came out at 0.3 to 4 times the measured value."}, "notes": ["The crystal is taken as perfectly ordered, and any mixing of its elements on one kind of site, as in a solid solution, would usually lower the conductivity, and greatly if their masses differ widely.", "An element's sites are numbered in the order in which the structure lists them.", "Wavevectors q are in the reciprocal axes of the conventional cell.", "The values leave out spin–orbit coupling.", "The remaining notes are on the crystal's structure and ground state.", "The gap in r²SCAN+rVV10 is typically 20 to 30% too narrow, by our tests."], "caution": "Some of these results are doubtful; see the notes after them.", "structure": {"cell": {"a": 10.261, "b": 5.421, "c": 8.166, "beta": 124.76}, "sites": [["Sn", "4e", 0, 0.1245, 0.25], ["C", "8f", 0.1975, 0.2979, 0.0327], ["O", "8f", 0.066, 0.1904, 0.9596], ["O", "8f", 0.2482, 0.4735, 0.152]], "relaxed_in": "r²SCAN+rVV10", "starting_structure": "a calculated one from the Materials Project"}, "values": {"conductivity_W_per_m_K": null}, "ground_state": {"method": "r²SCAN+rVV10", "program": "dft", "energy_above_hull_meV_per_atom": 170, "magnetic_order": "none"}, "notes_on_the_results": {"notes": ["The conductivity isn't settled, since the fitted force constants give imaginary phonons, among them one of 5i cm⁻¹ at q = (0, 1/6, 0) (in the Brillouin zone of C2/c), moving the atoms mostly along a, with 56% of its kinetic energy on Sn, 32% on O (16% on O2 and 16% on O1) and 12% on C, which may be the fit's error or a real instability.", "With the imaginary modes simply left out, phono3py gives 1.1 W/(m K) at 600 K, as a mean over directions, with principal values from 0.73 to 1.7. That is by relaxation times and tunnelling, and without four-phonon scattering. It may be far off, and counts as no value. In our test in DFT, five real crystals with modes of up to 110i cm⁻¹ came out at 0.3 to 1.9 times their measured conductivities.", "A separate calculation of its harmonic spectrum, by frozen waves, found no imaginary mode at its own wavevectors."]}, "run_times": {"this_property": ["Drawing of randomly displaced supercells: 2 s on 4 vCPUs (AMD EPYC).", "r²SCAN+rVV10 single point, 102 runs: from 6 s (42 atoms, 2×2×2 k-mesh) to 22 s (70 atoms, 12 k-points) on 16 vCPUs, summing to 17 min.", "r²SCAN+rVV10 single point, 2 runs (42 atoms, 6 k-points): 14 to 15 s each on 4 vCPUs (AMD EPYC).", "r²SCAN DFPT permittivity and Born charges with their ground state (14 atoms, 72 k-points, further k-points of its own for the field's response): 10 s on 16 vCPUs (AMD EPYC).", "phono3py, harmonic phonons, after a fit of force constants to given forces (14 atoms, 630 q-points): 66 s on 16 vCPUs (Intel Xeon).", "phono3py, phonon Boltzmann transport by relaxation times with three-phonon scattering, after a fit of force constants to given forces (14 atoms, 630 q-points): 2.7 min on 16 vCPUs (Intel Xeon).", "Together these used 5.5 vCPU-hours."]}}